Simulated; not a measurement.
{"formula": "PaP2", "space_group": "P4/nmm", "property": "optical response and colour of a metal", "method": {"name": "r²SCAN", "program": "dft", "known_error": "In our tests on 21 metals, its reflectance near 633 nm missed the measured one by 4 percentage points in the median, but by 19 to 28 in copper, TiN and AuAl₂, and in an earlier test by 38 in VN."}, "notes": ["The spectrum is that of independent particles, without local fields or spin–orbit coupling. The free electrons' damping isn't calculated, but taken as 0.1 eV. The transitions between bands are smeared by 0.1 eV, and their lifetimes, which would smooth peaks and dips, are left out.", "A reflectance is a flat surface's at normal incidence, and the colour is that of its mirror reflection in daylight. They and ε are means over polarisations. The film is free-standing and has that mean ε, and the sunlight is AM1.5G. The sphere is far smaller than the wavelength, and a value for a range is a mean over photon energy.", "Correlation, which makes the electrons of a narrow f band heavier, is left out, so the real plasma energies are probably lower. r²SCAN misplaces the f levels of Pa, so the transitions from or to them are unreliable.", "The lowest plasmon is taken as the first energy at which ε₁ rises through zero with an ε₂ under 2, or under 5 if that zero is sharp. The strongest peak of energy loss can lie far higher. Over 8 eV ε₁ often grazes zero, so the plasmon can be many eV wide, and another zero could have counted. Its energy hasn't been tested against measurement.", "The remaining notes are on the crystal's structure and ground state.", "A real form can lie above another if it is made at high pressure or temperature. DFT can also misrank two forms, as r²SCAN puts rutile above anatase, and hcp Co above bcc.", "Few compounds of Pa have been made, so a missing competing phase is likelier than usual.", "DFT can miss strong correlation in the 5f bands of protactinium, so the real states at the Fermi level may be quite different."], "structure": {"origin_choice": 2, "cell": {"a": 3.859, "c": 7.883}, "sites": [["Pa", "2c", 0.25, 0.25, 0.278], ["P", "2a", 0.75, 0.25, 0], ["P", "2c", 0.25, 0.25, 0.6385]], "relaxed_in": "r²SCAN", "starting_structure": "a calculated one from the Materials Project"}, "values": {"unscreened_plasma_energy_of_free_electrons_eV": 4.15, "least_unscreened_plasma_energy_over_polarisations_eV": 1.67, "polarisation_of_plasmon_and_onset": "across c", "lowest_plasmon_eV": 18.11, "interband_onset_eV": null, "reflectance_percent": {"450 nm": 56, "550 nm": 53, "633 nm": 51, "650 nm": 50}, "permittivity_at_633_nm": {"ε1": 13, "ε2": 22}, "interband_ε2": {"0.5 eV": 26, "0.75 eV": 16, "1 eV": 15, "1.25 eV": 15, "1.5 eV": 16, "2 eV": 22, "3 eV": 16, "5 eV": 9.2}, "colour_CIELAB": {"L*": 78, "a*": -1, "b*": -2, "C*": 2}, "sunlight_absorbed_by_an_opaque_piece_percent": 48, "daylight_through_a_10_nm_film_percent": 18, "width_of_hyperbolic_range_eV": 0.11, "absorption_of_a_small_sphere_in_water_um2_per_um3": {"400 to 700 nm": 11, "700 to 1350 nm": 5.2}, "mean_interband_ε2_from_800_to_2500_nm": 17}, "ground_state": {"method": "r²SCAN", "program": "dft", "energy_above_hull_meV_per_atom": 6, "magnetic_order": "none"}, "notes_on_the_results": {"notes": ["The free electrons' plasma energy is 4.15 eV (4.9 across c and 1.7 along c). The plasmon is given for light polarised across c, where the crystal conducts best. That polarisation's ε₁ first rises through zero at 1.08 eV, but with an ε₂ of 17 that is too damped to count as a plasmon. The lowest zero that is sharp, or has little loss, is the plasmon at 18.11 eV.", "Up to 8 eV, the mean ε₂ of the transitions between bands has local peaks of 24 at 2.3 eV and 12 at 6.4 eV. For light polarised across c, the ε₂ of the transitions between bands is already over 1 at 0.3 eV, the lowest energy that is looked at, so no onset is given. A clear window, in which it stays under 1 just above the plasmon, is looked for only where the plasmon lies under 5 eV.", "The absorption of a small sphere of it in water has no strong, clear peak between 0.5 and 5 eV, but rises to 49 μm² per μm³ by 5 eV. The sphere's plasmon needs ε₁ near −3.5 and a small ε₂.", "From 0.31 eV to 0.42 eV the crystal is hyperbolic: ε₁ is negative for one polarisation and positive for another, and in both larger in size than ε₂. The loss matters least at 0.36 eV, where ε is −157 + 91i across c and 27 + 21i along c. Its lower end is set by the positive ε₁, and just beyond it ε is 18 + 19i along c. Its upper end is set by the positive ε₁, and just beyond it ε is 28 + 28i along c.", "The remaining notes are on the crystal's structure and ground state.", "The crystal lies 6 meV per atom above another structure of this formula, one built by analogy with a form of UP₂, in space group I4mm."]}, "run_times": {"this_property": ["r²SCAN single point with independent-particle optics (6 atoms, 486 k-points, 59 empty bands): 5.3 min on 4 vCPUs (AMD EPYC)."]}}